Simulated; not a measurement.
{"formula": "MoCo10B3", "space_group": "Fm-3m", "property": "magnetic ground state among collinear orders", "method": {"name": "r²SCAN", "program": "dft", "known_error": "On metals of V to Ni other than oxides and halides in our tests, it told rightly whether a magnet has a net moment or is an antiferromagnet in 82 of 96, made strong magnets' net moments 14% too large on average, and gave moments to 13 of 22 that have no magnetic order. Its competing phases and elements may have used any of our builds. Put on one zero, their energies agreed within 0.13 meV per atom in nine of ten, but about one magnetic run in fifty ended in another state."}, "notes": ["The moments are spins alone, and a site's is that within a sphere whose radius is about 0.4 of its atom's shortest bond.", "A label such as Co1 counts that element's sites, in the structure's order.", "Moments that are too large can reverse the polarisation's sign, as they do in iron.", "r²SCAN puts the magnetic metals Cr, Fe and Co too low in energy beside many of their compounds, so one that has been made can seem unstable, most of all where that element is among its competing phases.", "In our tests r²SCAN made most magnetic metals' net moments too large, a few by over half. A weak moment can be several times too large, and even a large one may not be real."], "caution": "Some of these results are doubtful; see the notes after them.", "structure": {"cell": {"a": 10.36}, "sites": [["Mo", "8c", 0.25, 0.25, 0.25], ["Co", "32f", 0.3821, 0.3821, 0.3821], ["Co", "48h", 0, 0.1706, 0.1706], ["B", "24e", 0.2741, 0, 0]], "relaxed_in": "r²SCAN", "starting_structure": "a calculated one from the Alexandria database"}, "values": {"magnetic_order": "ferromagnetic", "kind_of_order_is_decided_in_this_method": true, "net_moment_μB_per_formula_unit": 10.9, "magnetisation_T": 0.91, "site_moments_μB": {"Mo": -0.12, "Co1": 0.54, "Co2": 1.63, "B": -0.08}, "spin_polarisation_at_fermi_level_percent": -52, "list_of_orders": [{"order": "parallel spins", "energy_meV_per_magnetic_atom": 0}, {"order": "spins opposed in none of the Co2–Co2 pairs at 2.33 Å, 1/3 of the Co1–Co1 pairs at 2.44 Å and 1/3 of the Co2–Co2 pairs at 2.50 Å", "energy_meV_per_magnetic_atom": 46}, {"order": "spins opposed in none of the Co2–Co2 pairs at 2.33 Å, half of the Co1–Co1 pairs at 2.44 Å and half of the Co2–Co2 pairs at 2.50 Å", "energy_meV_per_magnetic_atom": 74}, {"order": "spins opposed in all of the Co2–Co2 pairs at 2.33 Å, 1/3 of the Co1–Co1 pairs at 2.44 Å and 1/3 of the Co2–Co2 pairs at 2.50 Å", "energy_meV_per_magnetic_atom": 138}]}, "ground_state": {"method": "r²SCAN", "program": "dft", "energy_above_hull_meV_per_atom": 65}, "notes_on_the_results": {"notes": ["By their coarse meshes of k-points, the list's energies can be several meV off.", "The polarisation is averaged over about 0.1 eV, and is negative since it favours the minority spin.", "This is the lowest state found from 11 collinear starts. The list's distances and energies, per Co, are from rougher runs with fewer k-points, on the structure relaxed from parallel spins. With the two compared states relaxed and with the full k-points, the best other state lies 43 meV per Co higher. The list leaves out further states, from +79 up."]}}